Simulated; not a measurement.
{"formula": "KLi4TlBi2", "space_group": "P4/mmm", "property": "spin–orbit splittings at the band edges", "method": {"name": "r²SCAN with spin–orbit coupling", "program": "dft", "known_error": "In our tests on 11 semiconductors with no atom heavier than tellurium, r²SCAN's split-off energies were typically 5% under the measured ones (in Carrier and Wei, arXiv:cond-mat/0403409), while its gaps are usually too narrow, and its spin splittings have had only one test against measurement (Sakano et al., arXiv:1205.3005)."}, "notes": ["The bands, and so the gap, were made self-consistent with spin–orbit coupling, with no atom moved.", "The remaining notes are on the crystal's structure and ground state.", "Without spin–orbit coupling, the gap in r²SCAN of a compound of Pb, Bi or Po can be far wider than the real one, as it is in PbTe and Bi₂Te₃.", "With spin–orbit coupling a gap in r²SCAN is usually too narrow, so it needn't be nearer the real one than the gap without."], "values": {"r²SCAN_gap_without_the_coupling_eV": 0.27, "r²SCAN_gap_with_the_coupling_eV": 0.0}, "structure": {"cell": {"a": 5.123, "c": 7.265}, "sites": [["K", "1a", 0, 0, 0], ["Li", "4i", 0, 0.5, 0.2652], ["Tl", "1d", 0.5, 0.5, 0.5], ["Bi", "1b", 0, 0, 0.5], ["Bi", "1c", 0.5, 0.5, 0]], "relaxed_in": "r²SCAN", "starting_structure": "a calculated one from the Open Quantum Materials Database"}, "ground_state": {"method": "r²SCAN", "program": "dft", "energy_above_hull_meV_per_atom": 48, "magnetic_order": "none"}, "notes_on_the_results": {"notes": ["With the coupling any gap is under 0.05 eV in this functional, so there are no band edges to tell of.", "The remaining notes are on the crystal's structure and ground state.", "Spin–orbit coupling takes the ground state's density of states at the Fermi level from 0.00 to 0.02 per eV per atom."]}, "run_times": {"this_property": ["r²SCAN+SOC single point with band energies (8 atoms, 72 k-points, with a search for the band edges over many further k-points): 13 s on 16 vCPUs (Intel Xeon)."]}}